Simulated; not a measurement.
{"formula": "Cs2AgSbI6", "space_group": "Fm-3m", "property": "band gap", "method": {"name": "HSE06, without phonons or spin–orbit coupling, but for the values that name the coupling", "program": "dft", "known_error": "In our tests on 80 compounds of Cu or Ag, HSE06 missed the measured gap by 0.35 eV on average, and was usually too narrow."}, "notes": ["HSE06's band edges were sought on its k-mesh, at points where the ground state's bands lie at or near their edges, and where its own levels pointed to a narrower gap. So a place that symmetry doesn't fix is usually taken from those bands, and is only rough.", "The change that spin–orbit coupling makes to the gap is from HSE06 made self-consistent with it.", "Coordinates of k are in the reciprocal axes of the conventional cell."], "values": {"band_gap_eV": 0.85, "gap_type": "indirect", "valence_top_at": "X", "conduction_bottom_at": "L", "least_direct_gap_eV": 2.01, "least_direct_gap_at": "near k = (0.67, 0.47, 0.36)", "band_gap_with_spin_orbit_eV": 0.77, "least_direct_gap_with_spin_orbit_eV": 1.84}, "structure": {"cell": {"a": 11.904}, "sites": [["Cs", "8c", 0.25, 0.25, 0.25], ["Ag", "4a", 0, 0, 0], ["Sb", "4b", 0.5, 0.5, 0.5], ["I", "24e", 0.2481, 0, 0]], "relaxed_in": "r²SCAN+rVV10", "starting_structure": "a calculated one from the Materials Project"}, "ground_state": {"method": "r²SCAN+rVV10", "program": "dft", "energy_above_hull_meV_per_atom": 14, "band_gap_eV": 0.52, "band_gap_with_spin_orbit_eV": 0.46, "magnetic_order": "none"}, "run_times": {"this_property": ["HSE06 single point with band energies, 2 runs (10 atoms, bands at 1 k-point): 9 s (2×2×2 k-mesh) and 66 s (4×4×4 k-mesh) on 16 vCPUs (Intel Xeon).", "HSE06 single point (10 atoms, 4×4×4 k-mesh): 23 s on 16 vCPUs (Intel Xeon).", "HSE06+SOC single point with band energies (10 atoms, 2×2×2 k-mesh, bands at 1 k-point): 17 s on 32 vCPUs (AMD EPYC).", "Together these used 35 vCPU-minutes."]}}